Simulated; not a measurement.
{"material": "amorphous B₆₇Si₂₄N₉ at 2.292 g/cm³", "nominal_atomic_percent": {"B": 67.0, "N": 9.0, "Si": 24.0}, "how_its_cells_were_made": "Learned potentials (NEPs) cooled 6 melts of about 100 atoms (starting temperature 2700 to 3300 K) at 5.9 to 27 K/ps, at the stated density. Of several coolings of each, the amorphous one of lowest energy was annealed by the learned potential PET-MAD. The amorphous ones were 6 from NEP89. VASP, in r²SCAN+rVV10 without spin, then relaxed each glass's atoms at 0 K. Springs hindered gas molecules from forming while it was hot, and where there is Si they also hinder any O from bonding to C or H. The density is an input. So fast a quench leaves far more dangling bonds than a real film has, and the composition may really crystallise or unmix.", "cell": "Number 4 of 6. One cell's values scatter about the glass's.", "atoms_in_the_cell": {"B": 67, "N": 9, "Si": 24}, "structure": {"method": "A learned potential's quench, last relaxed in r²SCAN+rVV10 by our DFT code.", "cubic_cell_side_angstrom": 10.337, "positions_angstrom": {"B": [[3.96, 4.02, 4.17], [2.32, 0.16, 7.47], [5.4, 4.85, 4.83], [7.51, 0.28, 2.83], [1.07, 9.39, 3.59], [3.08, 3.23, 5.48], [4.78, 6.02, 6.07], [10.24, 9.34, 8.75], [5.96, 4.18, 10.14], [2.37, 2.54, 1.43], [0.01, 1.25, 5.08], [4.87, 8.2, 9.76], [9.11, 3.3, 2.69], [9.5, 8.67, 7.04], [2.45, 10.13, 4.27], [8.71, 5.35, 5.69], [2.5, 4.82, 4.79], [1.97, 9.43, 5.89], [5.3, 6.26, 1.71], [5.52, 1.64, 2.51], [8.76, 3.86, 1.17], [10.3, 0.97, 0.56], [9.89, 10.19, 4.13], [1.69, 1.09, 0.69], [6.43, 5.21, 2.46], [2.36, 7.69, 1.48], [2.87, 8.88, 7.35], [7.01, 6.45, 1.3], [3.01, 6.1, 6.05], [0.78, 1.66, 9.5], [9.46, 9.78, 10.25], [4.02, 3.4, 7.0], [0.79, 0.48, 8.3], [1.23, 5.04, 3.63], [8.0, 9.93, 0.48], [2.39, 4.5, 6.55], [1.71, 9.32, 8.77], [3.51, 5.21, 9.23], [7.68, 2.56, 8.63], [6.23, 10.21, 7.19], [3.61, 1.07, 8.11], [3.91, 5.82, 4.52], [10.16, 9.77, 5.81], [7.84, 4.47, 4.51], [6.85, 5.71, 9.88], [5.41, 4.49, 6.68], [4.93, 5.5, 10.29], [8.04, 6.1, 8.62], [5.37, 4.36, 1.4], [5.98, 0.88, 1.1], [8.39, 7.1, 1.83], [0.87, 0.54, 6.55], [0.56, 3.26, 9.05], [4.91, 3.23, 5.46], [5.43, 9.33, 5.14], [2.19, 7.56, 6.51], [0.87, 8.22, 2.42], [9.89, 5.97, 8.72], [9.79, 7.14, 2.52], [8.89, 5.35, 7.33], [0.88, 1.54, 2.11], [9.66, 0.03, 7.43], [8.94, 2.22, 5.04], [1.0, 0.77, 3.62], [7.2, 4.58, 1.02], [3.82, 5.14, 7.46], [5.75, 7.03, 0.21]], "N": [[6.53, 1.22, 3.46], [7.81, 1.87, 5.84], [5.81, 0.15, 5.84], [6.62, 4.94, 3.92], [5.53, 1.06, 10.12], [8.77, 10.03, 3.17], [4.28, 2.31, 8.04], [7.08, 0.01, 1.42], [8.65, 3.25, 3.99]], "Si": [[10.01, 6.13, 4.29], [3.28, 6.98, 10.07], [5.92, 7.61, 6.1], [7.92, 1.04, 7.41], [4.37, 10.26, 9.64], [2.36, 9.49, 0.39], [10.24, 4.83, 0.03], [3.91, 7.13, 2.83], [6.24, 1.71, 5.1], [0.71, 7.52, 8.06], [0.56, 4.48, 7.54], [9.47, 9.02, 1.87], [4.1, 9.25, 3.71], [9.18, 2.54, 9.95], [0.88, 3.54, 2.43], [4.15, 3.08, 2.41], [1.11, 6.18, 1.86], [0.48, 7.86, 5.58], [4.87, 8.78, 7.86], [5.69, 2.49, 9.18], [2.07, 1.55, 5.18], [7.12, 4.32, 7.9], [8.0, 7.33, 7.01], [2.18, 3.76, 10.1]]}}, "density": {"method": "It's an input.", "g_per_cm3": 2.29}, "pressure": {"method": "The static pressure at that density, in r²SCAN+rVV10 by our DFT code.", "known_error": "It was within 1.5 GPa of VASP's in 19 films. It depends on the quench, and isn't a prediction of a deposited film's stress.", "gpa": -2.3}, "thermal_conductivity": {"method": "Calculated by the harmonic theory of Allen and Feldman, in r²SCAN+rVV10 without spin, by our plane-wave PAW DFT code. That relaxed the cell's atoms again at its volume, to 0.003 eV/Å, and found its force constants by perturbation theory, at 500 eV and the k-point (¼, ¼, ¼). They were interpolated to 4×4×4 wavevectors. The long-ranged forces of the Born charges are left out in this cell, where the filled and empty levels at that k-point, which may be a defect's, lie within 0.5 eV, and the levels there are smeared by 0.05 eV. A mode's diffusivity sums its couplings to the others by the heat flux, and we gave that sum's delta function a Gaussian's standard deviation of 1.8 meV, which is four spacings of the lower half of the modes. The modes have Bose–Einstein statistics, and the structure is frozen at every temperature. Anharmonicity, the long free paths of sound waves, any electrons' heat and a film's interfaces are left out.", "known_error": "It failed its check, and can read far too low. For 17 films of silicon nitride, silicon and carbon at room temperature, it gave a median 0.7 of the measured value, and 0.4 to 1.0 for eight in ten. It told them apart no better than one constant does. Hydrogenated silicon came out at a third of the measured value, and a bulk diamond-like carbon at under a tenth. Three carbon films read 0.8 to 1.5 at room temperature, and 0.4 to 0.9 at 100 K.", "cautions": ["Some of these results are doubtful; see the notes after them."], "at_300_k_w_per_m_k": 0.95, "along_x_y_and_z_at_300_k_w_per_m_k": [0.916, 0.915, 1.02], "by_temperature_w_per_m_k": {"100 K": 0.396, "150 K": 0.611, "200 K": 0.765, "250 K": 0.874, "300 K": 0.95, "400 K": 1.05, "500 K": 1.1, "600 K": 1.13}, "notes_on_the_results": {"cautions": ["In this cell, halving or doubling the Gaussian changes the value at 100 K by 13%."]}}, "run_times": ["r²SCAN+rVV10 relaxation, perturbation theory and Allen–Feldman sums in our DFT code (100 atoms): 455 s on 16 vCPUs (Intel Xeon)."]}